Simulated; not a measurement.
{"formula": "Rb3ScSb2", "space_group": "Ibam", "property": "electric field gradients and quadrupole couplings", "method": {"name": "r²SCAN+rVV10", "program": "dft", "known_error": "In our tests on 74 crystals, 83 quadrupole couplings of various elements lay typically 10% from the measured ones, and within 25% four times in five, though small ones can be far off."}, "notes": ["The gradients are for atoms at rest. Vzz is the tensor's principal value of largest size. A coupling is the size of eQVzz/h, for the isotope's tabulated quadrupole moment Q (Stone, IAEA, INDC(NDS)-0833, 2021). A site's number counts its element's sites in the structure's order.", "Spin–orbit coupling is left out, which can move the gradients at and beside Sb. In our tests it moved some heavy elements' by next to nothing, and Bi's in Bi₂Se₃ by over half.", "The remaining notes are on the crystal's structure and ground state.", "Without spin–orbit coupling, a narrow gap in r²SCAN+rVV10 of a compound of Sb, Te, Hg or Tl can be too wide as well as too narrow."], "caution": "Some of these results are doubtful; see the notes after them.", "values": {"sites": {"Rb1": {"Vzz_1e21_V_per_m2": -8.48, "asymmetry": 0.16, "isotope": "87Rb", "quadrupole_coupling_size_MHz": 27.4, "highest_NQR_line_MHz": 13.7}, "Rb2": {"Vzz_1e21_V_per_m2": 4.75, "asymmetry": 0.83, "isotope": "87Rb", "quadrupole_coupling_size_MHz": 15.3, "highest_NQR_line_MHz": 8.51}, "Sc": {"Vzz_1e21_V_per_m2": -1.96, "asymmetry": 0.37, "isotope": "45Sc", "quadrupole_coupling_size_MHz": 10.4, "highest_NQR_line_MHz": 2.2}, "Sb": {"Vzz_1e21_V_per_m2": 5.85, "asymmetry": 0.3, "Vzz_axis": "at 80° to its shortest bond (to Sc)", "isotope": "121Sb", "quadrupole_coupling_size_MHz": 76.8, "highest_NQR_line_MHz": 22.6}}}, "structure": {"cell": {"a": 8.652, "b": 16.106, "c": 7.367}, "sites": [["Rb", "4a", 0, 0, 0.25], ["Rb", "8j", 0.2131, 0.318, 0], ["Sc", "4b", 0.5, 0, 0.25], ["Sb", "8j", 0.1855, 0.5957, 0]], "relaxed_in": "r²SCAN+rVV10", "starting_structure": "a guess, made by putting other elements into another crystal's structure, and relaxing or resizing it with learned potentials"}, "ground_state": {"method": "r²SCAN+rVV10", "program": "dft", "energy_above_hull_meV_per_atom": 0, "magnetic_order": "none"}, "notes_on_the_results": {"notes": ["By Löwdin's projections, Sb's p orbital along the axis of Vzz holds 1.52 electrons, and the two across it 1.51 each on average. These counts move charge from anions to cations, so they compare only between sites with like neighbours, and to about 0.03 electron. In our tests an imbalance of under 0.2 electron followed the gradient poorly.", "Where the asymmetry is near 1, Vzz's sign and axis say little."]}, "run_times": {"this_property": ["r²SCAN+rVV10 single point with electric field gradients (12 atoms, 75 k-points): 57 s on 4 vCPUs (Intel Xeon).", "r²SCAN+rVV10 single point (12 atoms, 75 k-points): 93 s on 4 vCPUs (Intel Xeon).", "Together these used 10 vCPU-minutes."]}}